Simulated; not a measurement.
{"subject": "A step of wet etching: the Si–N bond of SiF₃–N(SiH₃)₂, attacked in water by F⁻, with 3 further water molecules", "context": "The cluster is a free molecule that stands for one site of silicon nitride, with no lattice to hold it. The etchant is met in ammonium fluoride and buffered HF. Clusters and etchants are crossed systematically, so this needn't be a workable etch, and one step's rate isn't a film's etch rate.", "cluster_smiles": "F[Si:1](F)(F)[N:2]([SiH3])[SiH3]", "etchant_smiles": "[F-:3]", "numbered_atoms": "1 is the centre, 2 leaves it, and 3 or an atom like it attacks. Protons on N, O, S and halogens are free to move, so the names are of the starting forms.", "total_charge": -1, "method": {"search": "A learned potential (OrbMol-v2), with a correction for the solvent that we fitted to DFT, searched at random for the complexes, intermediates and saddles, with protons passing directly or by way of the other molecules. It kept only paths on which the named etchant breaks the named bond, though a water may bind the centre too, and which leave the cluster's other bonds whole. So an attack by another of the molecules, on another bond or on a capping group may be faster. Most of that search ran on a quicker network that we taught to copy the potential, which then refined the lowest. All structures are closed shells, so no path by way of radicals, or of the solid's own electrons and holes, was searched.", "structures_and_vibrations": "B3LYP-D4 in PySCF, in a C-PCM continuum of water with SMD's radii (but at least 2 Å for metals), then converged the lowest candidates, followed each saddle downhill to both its ends by relaxations in short steps, and gave the vibrations, by differences of its forces. Its basis is def2-SVP on H to F, and def2-TZVP on heavier atoms without the main groups' f functions, with diffuse functions on N, chalcogens and halogens. Every structure, vibration and energy here is from DFT or beyond. ", "energies": "Final energies are single points by PySCF, in the def2-TZVPD basis with density fitting, in SMD's continuum of water at 25 °C, with SMD18's radii for Br and I and at least 2 Å for each metal. Elements past Kr have def2's scalar-relativistic core potentials, and there is no other relativity, no spin–orbit coupling and no counterpoise correction. The second continuum is C-PCM, with 1.2 times the van der Waals radii (1.32 Å for H, and at least 2.4 Å for metals) and no surface tensions. The values in a vacuum are on the same structures. There most ions with two or more negative charges don't bind their last electrons, which only the basis holds in. CCSD(T) is a composite estimate of its basis limit in a vacuum, with ωB97M-V's solvation energy added: Hartree–Fock in quadruple zeta, MP2's correlation extrapolated from triple and quadruple zeta (both by PySCF), and Psi4's DLPNO-CCSD(T) less its local MP2 in triple zeta, with its normal cut-offs, but for a tight one on pairs and looser ones on triples. The bases are jun-cc-pV(n+d)Z for H, B to F and Al to Cl, cc-pwCVnZ for the d block, and aug-cc-pwCVnZ less its highest diffuse shell for the heavier p block, with core potentials from Cu on. The d block's outer cores and the heavier p block's d shells are correlated, and other cores are frozen. On 14 small reactions of ours, the local approximation was 0.014 eV (0.6% of their mean size) from canonical CCSD(T) on average, and at most 0.04 eV (3%), and bound every complex a little too weakly.", "charges_and_bond_orders": "Charges, Wiberg's bond orders (both in intrinsic atomic orbitals) and frontier levels are ωB97M-V's in SMD. Atoms are numbered by their lines in that point's own structure, and angles are in degrees.", "free_energies": "A free energy adds to each method's energy the zero-point and thermal terms of a rigid rotor and harmonic oscillator, with Grimme's free-rotor entropy for soft modes, at 1 mol/L. Each state is the lowest arrangement that was found for it, with no symmetry number or entropy of conformers, so values are for one bond. Changes of conformer and of hydrogen bonds, the moves of protons away from an intermediate's centre or within the reactants' and products' complexes, and a metal's uptake of water are all taken to be fast.", "barriers_and_rates": "The barrier is the largest rise in free energy along the path, from the separate reactants, their complex, or any intermediate that is reached before that rise's top. B3LYP-D4, with estimated thermal terms, judges which minima off the path are so reached. But where such a minimum seemed deep enough to raise the barrier, and its way in lay within about 30 kJ/mol of that top, ωB97M-V at 25 °C settles it for all methods. Every method's barrier is along the path that is lowest by ωB97M-V, which needn't be its own lowest. Rates are Eyring's, with no tunnelling or recrossing. The continuum is that of pure water at 25 °C at every temperature, which is a rough stand-in for a hot or concentrated bath, and its own entropy is counted in the energy. Bringing molecules together costs a gas's entropy here, so a barrier from the separate reactants probably grows too fast with temperature, by roughly 15 kJ/mol in 100 K, and these rates give no reliable activation energy."}, "known_errors": "These calculations missed their check against measurements, in every method. On 31 measured rates of molecules in water, ωB97M-V's barriers are 13 kJ/mol (17%) off on average, which is over a hundredfold in rate. It orders 49 of 53 clearly different pairs of molecules' rates rightly, but its differences are about as far off as the measured ones are large. Against 19 etch rates of Si, Ge and their compounds, each taken as one site's barrier, it's 27 kJ/mol (30%) off, and orders only 16 of 21 clear pairs rightly, so it doesn't predict selectivities. Its 22 activation energies are 30 kJ/mol (51%) too low on average. No molecule tested an oxidation, fluoride's attack on Si, or any bond of Si or Ge but Si–O, and nothing tested HfO₂, ZrO₂, a low-k film or any III–V compound but AlN. For Si–N bonds, ωB97M-V's barriers are 38 kJ/mol (40%) too low on average against six etch rates of silicon nitride, and they wrongly make it faster than silica in dilute HF. In our own tests, three new searches in place of the one, with an earlier and less thorough way of following them up, moved 102 barriers by 4 kJ/mol (6%) on average, 13 of them by over 10, and by at most 26. Converging and vibrating the structures again in a triple-zeta basis on every atom moved 21 smaller cases' barriers by 1.2 kJ/mol (1.4%) on average, and by at most 4. The forces leave out the grid's response. Adding it, on a finer grid, moved 34 structures' free energies by 0.3 kJ/mol on average (0.4% of a typical barrier), and by at most 3.", "separate_reactants": {"about": "The zero of every level is the cluster alone at 1 mol/L, and the etchant together with its waters at 1 mol/L, each in the continuum.", "cluster": {"centre": "Si2", "centre's_charge": 2.08, "centre's_neighbours": [{"atoms": "Si2–N5", "group": "N(Si)(Si), which leaves", "length_ang": 1.675, "bond_order": 0.83, "charge": -1.36, "hydrogen_bonds_accepted": 0}, {"atoms": "Si2–F1", "group": "F", "length_ang": 1.591, "bond_order": 0.66, "charge": -0.56, "hydrogen_bonds_accepted": 0, "angle_from_the_leaving_atom": 114}, {"atoms": "Si2–F3", "group": "F", "length_ang": 1.592, "bond_order": 0.65, "charge": -0.56, "hydrogen_bonds_accepted": 0, "angle_from_the_leaving_atom": 110}, {"atoms": "Si2–F4", "group": "F", "length_ang": 1.592, "bond_order": 0.66, "charge": -0.56, "hydrogen_bonds_accepted": 0, "angle_from_the_leaving_atom": 114}], "highest_filled_eV": -10.519, "lowest_empty_eV": 0.73}, "etchant_with_its_waters": {"molecules": "F⁻ + 3 H₂O", "highest_filled_eV": -11.043, "imaginary_modes_counted_as_real_per_cm": ["44i"]}}, "mechanism": "associative: the centre takes a new group, and the bond breaks afterwards", "lowest_path_found": [{"point": "held point 1", "what": "No lower saddle was found for this part, in which Si2–F8 forms. In its place this is the structure relaxed with Si2–F8 held apart, from which DFT falls to the bonded side when it's let go.", "force_left_on_that_bond_eV_per_ang": 0.12, "free_energy_at_25_C_kJ_per_mol": {"ωB97M-V": 32.2, "PBE0-D3(BJ)": 36.4, "r²SCAN-D4": 29.6, "LC-ωPBE-D3(BJ)": 35.2, "CCSD(T)": 36.8, "ωB97M-V in C-PCM": 38.9}, "energy_without_thermal_terms_by_ωB97M-V_kJ_per_mol": -29.4, "centre": "Si2", "centre's_charge": 2.06, "centre's_neighbours": [{"atoms": "Si2–N5", "group": "N(Si)(Si), which leaves", "length_ang": 1.676, "bond_order": 0.83, "charge": -1.35, "hydrogen_bonds_accepted": 0}, {"atoms": "Si2–F1", "group": "F", "length_ang": 1.588, "bond_order": 0.66, "charge": -0.56, "hydrogen_bonds_accepted": 0, "angle_from_the_leaving_atom": 114}, {"atoms": "Si2–F3", "group": "F", "length_ang": 1.592, "bond_order": 0.65, "charge": -0.56, "hydrogen_bonds_accepted": 0, "angle_from_the_leaving_atom": 116}, {"atoms": "Si2–F4", "group": "F", "length_ang": 1.598, "bond_order": 0.64, "charge": -0.57, "hydrogen_bonds_accepted": 0, "angle_from_the_leaving_atom": 111}, {"atoms": "Si2–F8", "group": "F", "length_ang": 3.276, "bond_order": 0, "charge": -0.67, "hydrogen_bonds_accepted": 3, "angle_from_the_leaving_atom": 75}]}, {"point": "intermediate 1", "what": "an adduct", "molecules": "Si₃H₆NF₄⁻ + 3 H₂O", "free_energy_at_25_C_kJ_per_mol": {"ωB97M-V": -31.2, "PBE0-D3(BJ)": -22.8, "r²SCAN-D4": -30.3, "LC-ωPBE-D3(BJ)": -23.9, "CCSD(T)": -24.8, "ωB97M-V in C-PCM": -31.4}, "energy_without_thermal_terms_by_ωB97M-V_kJ_per_mol": -109.0, "centre": "Si2", "centre's_charge": 1.99, "centre's_neighbours": [{"atoms": "Si2–N5", "group": "N(Si)(Si), which leaves", "length_ang": 1.734, "bond_order": 0.73, "charge": -1.34, "hydrogen_bonds_accepted": 0}, {"atoms": "Si2–F1", "group": "F", "length_ang": 1.635, "bond_order": 0.6, "charge": -0.6, "hydrogen_bonds_accepted": 0, "angle_from_the_leaving_atom": 122}, {"atoms": "Si2–F3", "group": "F", "length_ang": 1.697, "bond_order": 0.51, "charge": -0.63, "hydrogen_bonds_accepted": 0, "angle_from_the_leaving_atom": 93}, {"atoms": "Si2–F4", "group": "F", "length_ang": 1.647, "bond_order": 0.58, "charge": -0.58, "hydrogen_bonds_accepted": 1, "angle_from_the_leaving_atom": 123}, {"atoms": "Si2–F8", "group": "F", "length_ang": 1.726, "bond_order": 0.47, "charge": -0.6, "hydrogen_bonds_accepted": 1, "angle_from_the_leaving_atom": 92}]}, {"point": "saddle 1", "what": "Between the two ends of its descents, Si2–O11 forms.", "unstable_mode_per_cm": "83i", "that_mode_mostly_changes": ["Si2–O11"], "free_energy_at_25_C_kJ_per_mol": {"ωB97M-V": -11.2, "PBE0-D3(BJ)": 2.3, "r²SCAN-D4": -9.5, "LC-ωPBE-D3(BJ)": 0.7, "CCSD(T)": -1.5, "ωB97M-V in C-PCM": -16.0}, "energy_without_thermal_terms_by_ωB97M-V_kJ_per_mol": -87.8, "centre": "Si2", "centre's_charge": 1.97, "centre's_neighbours": [{"atoms": "Si2–N5", "group": "N(Si)(Si), which leaves", "length_ang": 1.765, "bond_order": 0.69, "charge": -1.33, "hydrogen_bonds_accepted": 0}, {"atoms": "Si2–F1", "group": "F", "length_ang": 1.644, "bond_order": 0.57, "charge": -0.61, "hydrogen_bonds_accepted": 0, "angle_from_the_leaving_atom": 107}, {"atoms": "Si2–F3", "group": "F", "length_ang": 1.69, "bond_order": 0.51, "charge": -0.62, "hydrogen_bonds_accepted": 0, "angle_from_the_leaving_atom": 91}, {"atoms": "Si2–F4", "group": "F", "length_ang": 1.719, "bond_order": 0.48, "charge": -0.59, "hydrogen_bonds_accepted": 1, "angle_from_the_leaving_atom": 90}, {"atoms": "Si2–F8", "group": "F", "length_ang": 1.659, "bond_order": 0.58, "charge": -0.61, "hydrogen_bonds_accepted": 0, "angle_from_the_leaving_atom": 152}, {"atoms": "Si2–O11", "group": "OH₂", "length_ang": 2.721, "bond_order": 0.09, "charge": -0.79, "hydrogen_bonds_accepted": 0, "angle_from_the_leaving_atom": 79}]}, {"point": "intermediate 2", "what": "an adduct", "molecules": "Si₃H₈NOF₄⁻ + 2 H₂O", "free_energy_at_25_C_kJ_per_mol": {"ωB97M-V": -18.5, "PBE0-D3(BJ)": -5.0, "r²SCAN-D4": -19.3, "LC-ωPBE-D3(BJ)": -9.1, "CCSD(T)": -5.9, "ωB97M-V in C-PCM": -22.6}, "energy_without_thermal_terms_by_ωB97M-V_kJ_per_mol": -104.0, "centre": "Si2", "centre's_charge": 1.94, "centre's_neighbours": [{"atoms": "Si2–N5", "group": "N(Si)(Si), which leaves", "length_ang": 1.818, "bond_order": 0.6, "charge": -1.33, "hydrogen_bonds_accepted": 0}, {"atoms": "Si2–F1", "group": "F", "length_ang": 1.698, "bond_order": 0.5, "charge": -0.63, "hydrogen_bonds_accepted": 0, "angle_from_the_leaving_atom": 91}, {"atoms": "Si2–F3", "group": "F", "length_ang": 1.73, "bond_order": 0.46, "charge": -0.6, "hydrogen_bonds_accepted": 1, "angle_from_the_leaving_atom": 90}, {"atoms": "Si2–F4", "group": "F", "length_ang": 1.686, "bond_order": 0.53, "charge": -0.64, "hydrogen_bonds_accepted": 0, "angle_from_the_leaving_atom": 97}, {"atoms": "Si2–F8", "group": "F", "length_ang": 1.694, "bond_order": 0.52, "charge": -0.64, "hydrogen_bonds_accepted": 0, "angle_from_the_leaving_atom": 171}, {"atoms": "Si2–O9", "group": "OH₂", "length_ang": 1.964, "bond_order": 0.35, "charge": -0.7, "hydrogen_bonds_accepted": 0, "angle_from_the_leaving_atom": 88}]}, {"point": "saddle 2", "what": "Between the two ends of its descents, H18 moves from O10 to N5, H20 moves from O11 to O9 and H23 moves from O9 to O10.", "unstable_mode_per_cm": "678i", "that_mode_mostly_changes": ["O9–H23", "O10–H23"], "free_energy_at_25_C_kJ_per_mol": {"ωB97M-V": 29.7, "PBE0-D3(BJ)": 32.2, "r²SCAN-D4": 12.1, "LC-ωPBE-D3(BJ)": 31.0, "CCSD(T)": 51.6, "ωB97M-V in C-PCM": 28.8}, "energy_without_thermal_terms_by_ωB97M-V_kJ_per_mol": -49.0, "centre": "Si2", "centre's_charge": 1.93, "centre's_neighbours": [{"atoms": "Si2–N5", "group": "N(Si)(Si), which leaves", "length_ang": 1.925, "bond_order": 0.49, "charge": -1.28, "hydrogen_bonds_accepted": 1}, {"atoms": "Si2–F1", "group": "F", "length_ang": 1.719, "bond_order": 0.5, "charge": -0.66, "hydrogen_bonds_accepted": 0, "angle_from_the_leaving_atom": 176}, {"atoms": "Si2–F3", "group": "F", "length_ang": 1.725, "bond_order": 0.48, "charge": -0.63, "hydrogen_bonds_accepted": 0, "angle_from_the_leaving_atom": 88}, {"atoms": "Si2–F4", "group": "F", "length_ang": 1.702, "bond_order": 0.49, "charge": -0.66, "hydrogen_bonds_accepted": 0, "angle_from_the_leaving_atom": 90}, {"atoms": "Si2–F8", "group": "F", "length_ang": 1.722, "bond_order": 0.48, "charge": -0.65, "hydrogen_bonds_accepted": 0, "angle_from_the_leaving_atom": 90}, {"atoms": "Si2–O11", "group": "OH", "length_ang": 1.777, "bond_order": 0.53, "charge": -0.86, "hydrogen_bonds_accepted": 1, "angle_from_the_leaving_atom": 93}], "other_changing_bonds": [{"atoms": "N5–H18", "length_ang": 1.585, "bond_order": 0.21}, {"atoms": "O9–H20", "length_ang": 1.048, "bond_order": 0.62}, {"atoms": "O9–H23", "length_ang": 1.242, "bond_order": 0.39}, {"atoms": "O10–H18", "length_ang": 1.061, "bond_order": 0.61}, {"atoms": "O10–H23", "length_ang": 1.176, "bond_order": 0.45}, {"atoms": "O11–H20", "length_ang": 1.461, "bond_order": 0.22}]}, {"point": "intermediate 3", "what": "an adduct", "molecules": "Si₃H₈NOF₄⁻ + 2 H₂O", "free_energy_at_25_C_kJ_per_mol": {"ωB97M-V": -34.2, "PBE0-D3(BJ)": -20.6, "r²SCAN-D4": -34.2, "LC-ωPBE-D3(BJ)": -27.5, "CCSD(T)": -20.2, "ωB97M-V in C-PCM": -40.0}, "energy_without_thermal_terms_by_ωB97M-V_kJ_per_mol": -119.8, "centre": "Si2", "centre's_charge": 1.95, "centre's_neighbours": [{"atoms": "Si2–N5", "group": "NH(Si)(Si), which leaves", "length_ang": 2.051, "bond_order": 0.37, "charge": -1.11, "hydrogen_bonds_accepted": 0}, {"atoms": "Si2–F1", "group": "F", "length_ang": 1.691, "bond_order": 0.53, "charge": -0.64, "hydrogen_bonds_accepted": 0, "angle_from_the_leaving_atom": 176}, {"atoms": "Si2–F3", "group": "F", "length_ang": 1.71, "bond_order": 0.49, "charge": -0.64, "hydrogen_bonds_accepted": 0, "angle_from_the_leaving_atom": 87}, {"atoms": "Si2–F4", "group": "F", "length_ang": 1.711, "bond_order": 0.49, "charge": -0.63, "hydrogen_bonds_accepted": 0, "angle_from_the_leaving_atom": 85}, {"atoms": "Si2–F8", "group": "F", "length_ang": 1.689, "bond_order": 0.51, "charge": -0.65, "hydrogen_bonds_accepted": 0, "angle_from_the_leaving_atom": 87}, {"atoms": "Si2–O11", "group": "OH", "length_ang": 1.738, "bond_order": 0.58, "charge": -0.89, "hydrogen_bonds_accepted": 1, "angle_from_the_leaving_atom": 90}]}, {"point": "saddle 3", "what": "Between the two ends of its descents, Si2–N5 breaks.", "unstable_mode_per_cm": "48i", "that_mode_mostly_changes": ["Si2–N5"], "free_energy_at_25_C_kJ_per_mol": {"ωB97M-V": -32.3, "PBE0-D3(BJ)": -19.5, "r²SCAN-D4": -33.6, "LC-ωPBE-D3(BJ)": -21.3, "CCSD(T)": -22.4, "ωB97M-V in C-PCM": -39.3}, "energy_without_thermal_terms_by_ωB97M-V_kJ_per_mol": -110.2, "centre": "Si2", "centre's_charge": 2.02, "centre's_neighbours": [{"atoms": "Si2–N5", "group": "NH(Si)(Si), which leaves", "length_ang": 2.788, "bond_order": 0.09, "charge": -1.17, "hydrogen_bonds_accepted": 0}, {"atoms": "Si2–F1", "group": "F", "length_ang": 1.644, "bond_order": 0.57, "charge": -0.62, "hydrogen_bonds_accepted": 0, "angle_from_the_leaving_atom": 176}, {"atoms": "Si2–F3", "group": "F", "length_ang": 1.684, "bond_order": 0.53, "charge": -0.63, "hydrogen_bonds_accepted": 0, "angle_from_the_leaving_atom": 82}, {"atoms": "Si2–F4", "group": "F", "length_ang": 1.669, "bond_order": 0.55, "charge": -0.61, "hydrogen_bonds_accepted": 0, "angle_from_the_leaving_atom": 78}, {"atoms": "Si2–F8", "group": "F", "length_ang": 1.67, "bond_order": 0.54, "charge": -0.63, "hydrogen_bonds_accepted": 0, "angle_from_the_leaving_atom": 82}, {"atoms": "Si2–O11", "group": "OH", "length_ang": 1.7, "bond_order": 0.64, "charge": -0.88, "hydrogen_bonds_accepted": 1, "angle_from_the_leaving_atom": 81}]}, {"point": "the products' complex", "molecules": "SiHOF₄⁻ + Si₂H₇N + 2 H₂O", "free_energy_at_25_C_kJ_per_mol": {"ωB97M-V": -54.3, "PBE0-D3(BJ)": -49.5, "r²SCAN-D4": -58.7, "LC-ωPBE-D3(BJ)": -47.7, "CCSD(T)": -51.3, "ωB97M-V in C-PCM": -63.9}, "energy_without_thermal_terms_by_ωB97M-V_kJ_per_mol": -124.2, "centre": "Si2", "centre's_charge": 2.05, "centre's_neighbours": [{"atoms": "Si2–N5", "group": "NH(Si)(Si), which leaves", "length_ang": 3.977, "bond_order": 0, "charge": -1.18, "hydrogen_bonds_accepted": 1}, {"atoms": "Si2–F1", "group": "F", "length_ang": 1.641, "bond_order": 0.59, "charge": -0.61, "hydrogen_bonds_accepted": 0}, {"atoms": "Si2–F3", "group": "F", "length_ang": 1.641, "bond_order": 0.59, "charge": -0.61, "hydrogen_bonds_accepted": 0}, {"atoms": "Si2–F4", "group": "F", "length_ang": 1.69, "bond_order": 0.52, "charge": -0.65, "hydrogen_bonds_accepted": 0}, {"atoms": "Si2–F8", "group": "F", "length_ang": 1.7, "bond_order": 0.51, "charge": -0.64, "hydrogen_bonds_accepted": 0}, {"atoms": "Si2–O10", "group": "OH", "length_ang": 1.656, "bond_order": 0.71, "charge": -0.89, "hydrogen_bonds_accepted": 1}]}], "barrier": {"at_25_C_kJ_per_mol": {"ωB97M-V": 61.0, "PBE0-D3(BJ)": 55.0, "r²SCAN-D4": 42.3, "LC-ωPBE-D3(BJ)": 54.9, "CCSD(T)": 76.4, "ωB97M-V in C-PCM": 60.2}, "range_over_the_methods_kJ_per_mol": 34.1, "that_range_as_percent_of_ωB97M-V's_barrier": 56, "by_ωB97M-V_it_runs": "from intermediate 1 to saddle 2", "its_parts_by_ωB97M-V_kJ_per_mol": {"energy_in_a_vacuum": 146.1, "the_continuum": -86.2, "zero_point_energy": -9.3, "thermal_enthalpy": -8.9, "minus_T_times_entropy": 19.3}, "the_same_rise_by_the_structures'_B3LYP-D4_kJ_per_mol": 55.9}, "rates": [{"celsius": 25, "barrier_by_ωB97M-V_kJ_per_mol": 61.0, "log10_of_the_rate_per_second_with_1_mol_per_L_of_etchant": {"ωB97M-V": 2.1, "PBE0-D3(BJ)": 3.2, "r²SCAN-D4": 5.4, "LC-ωPBE-D3(BJ)": 3.2, "CCSD(T)": -0.6, "ωB97M-V in C-PCM": 2.3}}, {"celsius": 80, "barrier_by_ωB97M-V_kJ_per_mol": 63.9, "log10_of_the_rate_per_second_with_1_mol_per_L_of_etchant": {"ωB97M-V": 3.4, "PBE0-D3(BJ)": 4.3, "r²SCAN-D4": 6.2, "LC-ωPBE-D3(BJ)": 4.3, "CCSD(T)": 1.1, "ωB97M-V in C-PCM": 3.5}}], "no_reactants'_complex": "By ωB97M-V at 25 °C, the lowest that was found lies above both the separate reactants and a saddle or held point that leads on from it, so it's left out, and the path starts from the separate reactants.", "ways_into_side_wells": [{"from": "the reactants' complex", "to": "an adduct", "point": "held point 2", "what": "No lower saddle was found for this part, in which Si2–O9 forms and H19 moves from O9 to F8. In its place this is the structure relaxed with Si2–O9 held apart, from which DFT falls to the bonded side when it's let go.", "force_left_on_that_bond_eV_per_ang": 0.09, "free_energy_at_25_C_kJ_per_mol": {"ωB97M-V": 38.2, "PBE0-D3(BJ)": 41.4, "r²SCAN-D4": 35.9, "LC-ωPBE-D3(BJ)": 42.8, "CCSD(T)": 42.5, "ωB97M-V in C-PCM": 40.7}, "energy_without_thermal_terms_by_ωB97M-V_kJ_per_mol": -20.3, "centre": "Si2", "centre's_charge": 2.05, "centre's_neighbours": [{"atoms": "Si2–N5", "group": "N(Si)(Si), which leaves", "length_ang": 1.675, "bond_order": 0.84, "charge": -1.35, "hydrogen_bonds_accepted": 0}, {"atoms": "Si2–F1", "group": "F", "length_ang": 1.596, "bond_order": 0.65, "charge": -0.57, "hydrogen_bonds_accepted": 0, "angle_from_the_leaving_atom": 111}, {"atoms": "Si2–F3", "group": "F", "length_ang": 1.588, "bond_order": 0.66, "charge": -0.56, "hydrogen_bonds_accepted": 0, "angle_from_the_leaving_atom": 114}, {"atoms": "Si2–F4", "group": "F", "length_ang": 1.594, "bond_order": 0.65, "charge": -0.56, "hydrogen_bonds_accepted": 0, "angle_from_the_leaving_atom": 115}, {"atoms": "Si2–O9", "group": "OH₂", "length_ang": 3.367, "bond_order": 0, "charge": -0.84, "hydrogen_bonds_accepted": 0, "angle_from_the_leaving_atom": 79}], "other_imaginary_modes_counted_as_real_per_cm": ["12i"]}, {"from": "intermediate 2", "to": "an adduct", "point": "saddle 4", "what": "Between the two ends of its descents, Si2–F8 breaks, H19 moves from O10 to O9, H20 moves from O11 to F8 and H23 moves from O9 to O11.", "unstable_mode_per_cm": "232i", "that_mode_mostly_changes": ["F8–H20", "O11–H20", "Si2–F8"], "free_energy_at_25_C_kJ_per_mol": {"ωB97M-V": 34.8, "PBE0-D3(BJ)": 43.1, "r²SCAN-D4": 25.7, "LC-ωPBE-D3(BJ)": 41.5, "CCSD(T)": 55.1, "ωB97M-V in C-PCM": 30.4}, "energy_without_thermal_terms_by_ωB97M-V_kJ_per_mol": -46.1, "centre": "Si2", "centre's_charge": 1.92, "centre's_neighbours": [{"atoms": "Si2–N5", "group": "N(Si)(Si), which leaves", "length_ang": 1.798, "bond_order": 0.61, "charge": -1.34, "hydrogen_bonds_accepted": 0}, {"atoms": "Si2–F1", "group": "F", "length_ang": 1.695, "bond_order": 0.52, "charge": -0.62, "hydrogen_bonds_accepted": 0, "angle_from_the_leaving_atom": 95}, {"atoms": "Si2–F3", "group": "F", "length_ang": 1.699, "bond_order": 0.51, "charge": -0.65, "hydrogen_bonds_accepted": 0, "angle_from_the_leaving_atom": 98}, {"atoms": "Si2–F4", "group": "F", "length_ang": 1.691, "bond_order": 0.51, "charge": -0.64, "hydrogen_bonds_accepted": 0, "angle_from_the_leaving_atom": 98}, {"atoms": "Si2–F8", "group": "F", "length_ang": 2.117, "bond_order": 0.25, "charge": -0.55, "hydrogen_bonds_accepted": 1, "angle_from_the_leaving_atom": 177}, {"atoms": "Si2–O10", "group": "OH", "length_ang": 1.738, "bond_order": 0.57, "charge": -0.86, "hydrogen_bonds_accepted": 1, "angle_from_the_leaving_atom": 97}], "other_changing_bonds": [{"atoms": "F8–H20", "length_ang": 1.159, "bond_order": 0.39}, {"atoms": "O9–H23", "length_ang": 1.569, "bond_order": 0.17}, {"atoms": "O11–H20", "length_ang": 1.191, "bond_order": 0.43}, {"atoms": "O11–H23", "length_ang": 1.022, "bond_order": 0.66}]}], "net_reaction": {"about": "That bond's reaction with the neutral reagent, between separate molecules in the continuum with no explicit water, each at 1 mol/L but for water, which is pure. Against eight measured equilibria, ωB97M-V's net reactions are 28 kJ/mol (109%) too favourable for the four in which HF replaces a borate's OH, and 6 (47%) off on average for the rest. Against the NBS tables (Wagman et al., J. Phys. Chem. Ref. Data 11, Suppl. 2, 1982), ωB97M-V in SMD hydrates a lone HF 14 kJ/mol (43%) too weakly, and a water 4 kJ/mol (16%) too strongly, which by itself makes the side with HF too high.", "smiles": "F + F[Si](F)(F)N([SiH3])[SiH3] >> F[Si](F)(F)F + [SiH3]N[SiH3]", "free_energy_at_25_C_kJ_per_mol": {"ωB97M-V": -50.0, "PBE0-D3(BJ)": -47.3, "r²SCAN-D4": -57.0, "LC-ωPBE-D3(BJ)": -43.2, "CCSD(T)": -53.4, "ωB97M-V in C-PCM": -51.4}, "energy_without_thermal_terms_by_ωB97M-V_kJ_per_mol": -40.1}, "other_saddles_or_held_points": {"about": "These are the structures' own B3LYP-D4 energies, with no thermal terms, above the separate reactants. None is on the paths above.", "list": [{"between": ["an adduct", "an adduct"], "is_a_saddle": true, "energy_kJ_per_mol": -50.4, "changing_bonds_ang": ["N–H 1.24", "F–H 1.22"]}, {"between": ["intermediate 3", "an adduct"], "is_a_saddle": true, "energy_kJ_per_mol": -29.7, "changing_bonds_ang": ["Si–F 2.73"]}, {"between": ["the reactants' complex", "an adduct"], "is_a_saddle": false, "energy_kJ_per_mol": -24.6, "changing_bonds_ang": ["Si–O 3.37"]}, {"between": ["intermediate 3", "an adduct"], "is_a_saddle": true, "energy_kJ_per_mol": -21.7, "changing_bonds_ang": ["Si–F 2.64", "N–H 1.08"]}]}, "starts_in_the_search": 8651, "series": ["Si–N(SiH₃)₂, with NH₂ or F on the centre, in which what changes is the number of F groups on the centre", "SiF₃ bound to N, in which what changes is the group that leaves", "SiF₃ bound to SiH₃ through a bridge, in which what changes is the bridge", "SiF₃–N(SiH₃)₂ with each etchant"], "structures_ang": {"the separate cluster": ["F -1.927 -1.935 0.408", "Si -1.650 -0.385 0.175", "F -2.467 0.034 -1.125", "F -2.358 0.335 1.406", "N -0.030 0.000 -0.006", "Si 1.137 -0.373 1.275", "Si 0.601 0.782 -1.466", "H 1.771 0.876 1.752", "H 2.174 -1.291 0.753", "H 0.373 -1.018 2.368", "H 2.046 0.982 -1.212", "H 0.401 -0.089 -2.646", "H -0.073 2.082 -1.682"], "held point 1": ["F 0.554 -0.830 2.353", "Si 1.405 -1.027 1.026", "F 2.337 0.255 0.878", "F 2.446 -2.197 1.349", "N 0.475 -1.405 -0.316", "Si -1.283 -1.216 -0.424", "Si 1.245 -2.059 -1.771", "F -0.525 1.585 0.598", "O 0.743 1.939 -1.637", "O 0.576 2.513 2.752", "O -3.055 2.125 0.601", "H -1.651 -0.120 -1.342", "H -1.782 -2.484 -1.018", "H -1.860 -1.041 0.921", "H 0.561 -1.471 -2.945", "H 1.117 -3.533 -1.813", "H 2.675 -1.675 -1.743", "H 0.287 1.384 -2.285", "H 0.249 1.787 -0.784", "H 0.830 1.742 3.278", "H 0.162 2.133 1.927", "H -2.082 1.900 0.580", "H -3.424 1.695 -0.184"], "intermediate 1": ["F 1.844 -1.101 2.592", "Si 0.758 -0.445 1.561", "F 0.640 0.928 2.551", "F -0.817 -0.786 1.902", "N 1.252 0.491 0.188", "Si 1.981 -0.296 -1.194", "Si 1.087 2.233 0.228", "F 0.806 -1.906 0.643", "O -2.164 0.084 -1.591", "O -2.945 0.927 0.941", "O -1.360 -2.489 -0.969", "H 1.003 -1.008 -2.051", "H 3.048 -1.243 -0.791", "H 2.615 0.760 -2.024", "H 2.090 2.897 1.097", "H -0.270 2.655 0.642", "H 1.302 2.728 -1.156", "H -2.687 0.680 0.023", "H -1.373 0.559 -1.887", "H -1.854 -0.836 -1.404", "H -2.310 0.436 1.488", "H -2.046 -2.907 -0.426", "H -0.602 -2.363 -0.363"], "saddle 1": ["F -2.281 -1.363 1.171", "Si -0.899 -0.507 0.922", "F -0.283 -0.755 2.476", "F -1.344 -0.027 -0.667", "N 0.293 -1.617 0.241", "Si 1.344 -2.483 1.325", "Si 0.378 -1.836 -1.482", "F -1.375 1.005 1.411", "O 0.388 3.556 -0.438", "O -1.858 2.486 -1.605", "O 1.244 1.146 0.645", "H 0.613 -3.328 2.303", "H 2.179 -3.404 0.509", "H 2.285 -1.609 2.069", "H -0.899 -2.297 -2.084", "H 0.830 -0.622 -2.209", "H 1.385 -2.894 -1.759", "H 0.973 2.010 0.253", "H 1.812 0.736 -0.023", "H -0.463 3.264 -0.848", "H -2.697 2.806 -1.240", "H -1.758 1.578 -1.250", "H 0.130 4.155 0.279"], "intermediate 2": ["F 2.482 -0.081 -0.276", "Si 0.855 0.211 -0.667", "F -0.814 0.576 -0.937", "F 1.141 0.080 -2.323", "N 0.431 -1.533 -0.378", "Si -1.184 -2.067 -0.670", "Si 1.695 -2.627 0.055", "F 1.171 1.875 -0.685", "O 0.539 0.532 1.245", "O -2.114 2.877 -0.361", "O -0.681 2.746 1.955", "H -1.245 -3.542 -0.480", "H -2.184 -1.488 0.269", "H -1.667 -1.805 -2.053", "H 2.347 -2.303 1.353", "H 2.769 -2.754 -0.967", "H 1.114 -3.989 0.215", "H -0.064 3.490 2.040", "H 0.050 -0.192 1.666", "H -1.859 3.582 -0.976", "H -1.652 2.074 -0.687", "H -1.222 2.943 1.148", "H 0.091 1.397 1.515"], "saddle 2": ["F -2.505 -2.204 0.226", "Si -1.121 -1.247 -0.130", "F -0.336 -2.690 -0.655", "F -0.536 -1.480 1.451", "N 0.480 -0.281 -0.586", "Si 1.903 -1.278 -0.777", "Si 0.312 0.973 -1.786", "F -1.732 -0.977 -1.717", "O -1.081 1.672 2.276", "O 1.142 1.014 1.624", "O -1.960 0.211 0.445", "H 3.074 -0.355 -0.883", "H 1.936 -2.096 -2.017", "H 2.152 -2.139 0.400", "H 0.320 0.467 -3.185", "H 1.476 1.899 -1.675", "H -0.908 1.786 -1.582", "H 0.895 0.504 0.727", "H -1.330 1.301 3.137", "H -1.534 1.076 1.542", "H 1.696 1.777 1.387", "H -2.447 0.674 -0.249", "H 0.104 1.392 2.027"], "intermediate 3": ["F 0.067 2.862 1.872", "Si -0.243 1.494 0.928", "F -0.924 2.430 -0.330", "F -1.797 1.349 1.631", "N -0.766 -0.161 -0.165", "Si -2.157 -1.059 0.533", "Si -0.901 0.146 -1.927", "F 0.379 0.429 2.083", "O 1.267 -2.250 0.121", "O 3.206 -0.336 0.215", "O 1.311 1.516 0.151", "H -1.931 -1.353 1.959", "H -2.224 -2.349 -0.204", "H -3.412 -0.328 0.280", "H -0.852 -1.178 -2.596", "H 0.223 0.964 -2.413", "H -2.210 0.768 -2.208", "H 0.037 -0.817 -0.053", "H 1.344 -2.725 -0.719", "H 2.051 -1.645 0.148", "H 3.649 -0.276 1.074", "H 1.360 2.125 -0.597", "H 2.524 0.395 0.218"], "saddle 3": ["F 0.274 3.045 2.028", "Si -0.103 1.747 1.092", "F -0.859 2.589 -0.155", "F -1.619 1.430 1.711", "N -0.905 -0.463 -0.406", "Si -2.237 -1.199 0.443", "Si -1.018 0.070 -2.059", "F 0.506 0.558 2.096", "O 1.409 -2.312 0.202", "O 3.232 -0.267 0.329", "O 1.288 1.566 0.132", "H -1.880 -1.430 1.860", "H -2.594 -2.525 -0.141", "H -3.433 -0.335 0.323", "H -1.054 -1.074 -3.014", "H 0.145 0.909 -2.426", "H -2.280 0.830 -2.222", "H -0.035 -0.990 -0.225", "H 1.597 -2.819 -0.602", "H 2.130 -1.636 0.249", "H 3.643 -0.179 1.202", "H 1.252 2.038 -0.712", "H 2.541 0.447 0.293"], "the products' complex": ["F 2.497 1.931 2.108", "Si 1.842 1.961 0.604", "F 1.757 3.428 -0.126", "F 3.381 1.736 -0.058", "N -1.345 -0.386 0.221", "Si -2.324 0.795 -0.595", "Si -1.359 -0.777 1.914", "F 0.315 2.239 1.297", "O 2.185 -1.454 -1.679", "O 1.313 0.582 -0.145", "O -0.339 -2.577 -1.543", "H -2.804 1.776 0.405", "H -3.499 0.178 -1.268", "H -1.528 1.494 -1.637", "H 0.024 -1.003 2.405", "H -1.970 0.353 2.651", "H -2.139 -2.012 2.191", "H 1.963 -0.648 -1.146", "H 2.390 -1.122 -2.566", "H -1.064 -1.180 -0.382", "H 0.373 0.331 0.023", "H 0.586 -2.237 -1.623", "H -0.256 -3.408 -1.052"], "held point 2": ["F 2.601 1.031 -0.532", "Si 1.111 0.495 -0.333", "F 1.209 -0.682 0.729", "F 0.375 1.708 0.394", "N 0.441 0.025 -1.795", "Si -0.571 -1.409 -2.044", "Si 0.742 0.977 -3.262", "F -1.267 -0.085 3.139", "O -1.984 -0.385 0.661", "O 0.316 -2.133 3.339", "O 0.307 1.947 3.466", "H -0.141 -1.970 -3.351", "H -0.330 -2.390 -0.970", "H -1.998 -1.044 -2.148", "H 1.103 2.352 -2.849", "H -0.505 0.975 -4.059", "H 1.839 0.377 -4.054", "H -2.316 0.469 0.349", "H -1.723 -0.228 1.611", "H -0.294 -1.346 3.267", "H 0.864 -2.081 2.543", "H -0.304 1.167 3.332", "H 0.527 2.233 2.567"], "saddle 4": ["F 2.322 -0.491 -0.413", "Si 0.785 0.205 -0.251", "F 1.328 1.530 -1.167", "F 0.457 -0.864 1.017", "N 0.049 -0.749 -1.586", "Si 1.050 -1.804 -2.510", "Si -1.642 -0.573 -1.867", "F 1.761 1.276 1.291", "O -1.671 1.098 2.614", "O -0.639 1.094 0.195", "O 0.770 1.251 3.421", "H 0.237 -2.429 -3.590", "H 2.181 -1.109 -3.181", "H 1.631 -2.924 -1.720", "H -2.037 -1.482 -2.980", "H -2.489 -0.950 -0.704", "H -2.048 0.795 -2.289", "H -2.110 0.250 2.783", "H -1.358 1.058 1.660", "H 1.288 1.240 2.348", "H -0.680 1.968 -0.218", "H 1.044 0.460 3.915", "H -0.229 1.151 3.231"]}, "run_times": ["search by a learned potential (OrbMol-v2) plus a model of solvation, 4 runs (10 to 23 atoms): 97 to 1,218 s each on 16 vCPUs (AMD EPYC, Intel Xeon).", "convergence of saddles, with the descents to their ends, by B3LYP-D4 in C-PCM water, in PySCF, 9 runs (23 atoms): 235 to 723 s each on 8 vCPUs (AMD EPYC, Intel Xeon).", "relaxation of the lowest candidates by B3LYP-D4 in C-PCM water, in PySCF, 5 runs (23 atoms): 350 to 590 s each on 8 vCPUs (AMD EPYC).", "vibrations by B3LYP-D4 in C-PCM water, in PySCF, 12 runs (13 to 23 atoms): 154 to 832 s each on 16 vCPUs (AMD EPYC, Intel Xeon).", "def2-TZVPD single points in PySCF, in four functionals in SMD water, and in ωB97M-V also in C-PCM and a vacuum, 18 runs (2 to 23 atoms): 11 to 1,081 s each on 4 vCPUs (AMD EPYC, Intel Xeon).", "relaxation of the lowest candidates by B3LYP-D4 in C-PCM water, in PySCF, 5 runs (2 to 13 atoms): 12 to 225 s each on 4 vCPUs (AMD EPYC, Intel Xeon).", "vibrations by B3LYP-D4 in C-PCM water, in PySCF, 4 runs (2 to 10 atoms): 7 to 86 s each on 4 vCPUs (AMD EPYC, Intel Xeon).", "search by a learned potential (OrbMol-v2) plus a model of solvation, 3 runs (2 to 10 atoms): 11 to 133 s each on 4 vCPUs (AMD EPYC, Intel Xeon)."]}